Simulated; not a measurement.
{"formula": "Gd2Zn(SO4)2(TeO3)2", "space_group": "P-1", "property": "lattice thermal conductivity", "of": {"temperature_K": 300}, "method": {"name": "the phonons' Boltzmann equation with three-phonon, four-phonon and isotope scattering but none by spins, and wave-like tunnelling between branches, on forces from r²SCAN", "program": "The DFT code, and phono3py 4.13, with our own scripts for the force constants, the four-phonon rates and the isotopes' scattering", "known_error": "In our test of r²SCAN near 300 K on 44 crystals that are bonded in three dimensions, it lay typically 13% above single crystals' measured values and 50% above polycrystals', and one in ten was off by a factor of 2. None of those was a metal or a magnet, or held hydrogen. Our first tests had four-phonon rates from the quartic constants alone. With this record's method, on r²SCAN's or r²SCAN+rVV10's forces from the DFT code, 68 crystals' conductivities near 300 K lay a median of 12% above their measured values, and missed them by a factor of 1.3 on average. Most of those have no molecular ion."}, "notes": ["The crystal is taken as perfectly ordered, and any mixing of its elements on one kind of site, as in a solid solution, would usually lower the conductivity, and greatly if their masses differ widely.", "The conductivity is a mean over directions, for the perfect lattice as it is at 0 K, whether or not that survives to this temperature.", "The force constants were fitted to the forces in 142 randomly displaced supercells, with Born charges found by perturbation theory with PBEsol, on the crystal as relaxed in that.", "The forces are those of the ferromagnetic state that was calculated, at 0 K. Heat that the spins carry is left out, and so is their scattering of phonons. That scattering would lower the lattice's part, above all where the spins are disordered. In our test at 300 K, MnF₂, MnO and MnTe, and NiO and Fe₂O₃ with a U, came out at 0.7 to 1.4 times their measured conductivities, but Cr₂O₃ at 3.4 times.", "The strongest bonds set the cubic forces' share, which says little of a loosely held atom.", "The carriers' medians are weighted by the heat that each mode carries, and that of the free path needn't be the product of the other two. These medians follow whichever modes still carry the heat, so more scattering can raise them.", "Branches are counted from the lowest at each wavevector.", "The phonons' mesh has 315 wavevectors, and a listed mode's share of the heat is that of all its equivalent wavevectors together. The modes nearest Γ also stand for the longer waves that the mesh misses, so their shares, and those of the lowest frequencies, depend on the mesh.", "Tunnelling between branches is in the conductivity, and is left out of the shares of the heat and of the medians.", "An element's sites are numbered in the order in which the structure lists them.", "The heat capacity and the diffusivity too are the vibrations' alone.", "Wavevectors q are in the reciprocal axes of the conventional cell.", "The values leave out spin–orbit coupling.", "The remaining notes are on the crystal's structure and ground state.", "The gap in r²SCAN is typically 20 to 30% too narrow, by our tests.", "With spin–orbit coupling a gap in r²SCAN is usually too narrow, so it needn't be nearer the real one than the gap without.", "r²SCAN can choose the wrong magnetic order, or give one to a crystal that really has none."], "caution": "The crystal's structure or ground state is in some doubt; see the notes after the results.", "values": {"conductivity_W_per_m_K": 2.0, "conductivity_by_axis_W_per_m_K": {"a": 2.5, "b": 1.8, "c": 1.8}, "principal_conductivities_W_per_m_K": [1.7, 1.8, 2.5], "isotopically_pure_conductivity_W_per_m_K": 2.0, "conductivity_in_100_nm_grains_W_per_m_K": 1.6, "conductivity_by_axis_within_one_100_nm_grain_W_per_m_K": {"a": 2.0, "b": 1.4, "c": 1.4}, "frequency_below_which_heat_is_carried_in_100_nm_grains_cm-1": {"50%": 48, "90%": 192}, "percent_of_heat_by_the_lowest_three_branches_in_100_nm_grains": 68, "lattice_thermal_diffusivity_mm2_per_s": 0.95, "isochoric_heat_capacity_MJ_per_m3_K": 2.13, "heat_carriers": {"median_free_path_nm": 19, "median_speed_km_per_s": 2.3, "median_lifetime_ps": 7.6, "percent_of_heat_capacity_that_carries_half_the_heat": 0.84}, "frequency_below_which_heat_is_carried_cm-1": {"50%": 42, "90%": 158}, "percent_of_heat_by_frequency_cm-1": {"0 to 50": 62, "50 to 100": 21, "100 to 150": 6, "150 to 200": 3, "200 to 250": 2, "250 to 300": 1, "over 300": 4}, "percent_of_heat_by_branch": {"1": 26, "2": 29, "3": 20, "4": 3, "5": 2, "6": 2, "7 to 63": 18}, "modes_that_carry_the_most_heat": [{"branch": 3, "at": "q = (1/9, 0, 0)", "equivalent_wavevectors": 2, "frequency_cm-1": 33, "speed_km_per_s": 4.2, "lifetime_ps": 16, "percent_of_heat": 2.6}, {"branch": 3, "at": "q = (0, 1/7, 0)", "equivalent_wavevectors": 2, "frequency_cm-1": 29, "speed_km_per_s": 4.2, "lifetime_ps": 17, "percent_of_heat": 2.4}, {"branch": 3, "at": "q = (0, 1/7, 1/5)", "equivalent_wavevectors": 2, "frequency_cm-1": 39, "speed_km_per_s": 4.1, "lifetime_ps": 12, "percent_of_heat": 2.1}, {"branch": 2, "at": "q = (0, 1/7, 0)", "equivalent_wavevectors": 2, "frequency_cm-1": 16, "speed_km_per_s": 2.5, "lifetime_ps": 43, "percent_of_heat": 2.1}, {"branch": 2, "at": "q = (1/9, 1/7, 1/5)", "equivalent_wavevectors": 2, "frequency_cm-1": 25, "speed_km_per_s": 2.5, "lifetime_ps": 35, "percent_of_heat": 2.0}, {"branch": 3, "at": "q = (0, 0, 1/5)", "equivalent_wavevectors": 2, "frequency_cm-1": 36, "speed_km_per_s": 3.6, "lifetime_ps": 15, "percent_of_heat": 2.0}, {"branch": 2, "at": "q = (1/9, 0, 1/5)", "equivalent_wavevectors": 2, "frequency_cm-1": 23, "speed_km_per_s": 2.8, "lifetime_ps": 24, "percent_of_heat": 1.8}, {"branch": 2, "at": "q = (1/9, 0, 0)", "equivalent_wavevectors": 2, "frequency_cm-1": 19, "speed_km_per_s": 2.8, "lifetime_ps": 26, "percent_of_heat": 1.8}], "heat_capacity_weighted_anharmonic_linewidth_percent_of_frequency": 2.5, "cubic_forces_at_classical_thermal_displacements_percent_of_harmonic": 13, "four_phonon_percent_of_heat_carrying_phonons_scattering": 7, "tunnelling_percent_of_conductivity": 13}, "structure": {"cell": {"a": 5.286, "b": 7.879, "c": 8.147, "alpha": 64.13, "beta": 73.21, "gamma": 85.59}, "sites": [["Gd", "2i", 0.0813, 0.2516, 0.5167], ["Zn", "1a", 0, 0, 0], ["Te", "2i", 0.4837, 0.7293, 0.1587], ["S", "2i", 0.2363, 0.7526, 0.7522], ["O", "2i", 0.1057, 0.5912, 0.7567], ["O", "2i", 0.1281, 0.7721, 0.9303], ["O", "2i", 0.1798, 0.9218, 0.589], ["O", "2i", 0.2503, 0.924, 0.1638], ["O", "2i", 0.253, 0.5627, 0.3921], ["O", "2i", 0.2801, 0.1923, 0.7512], ["O", "2i", 0.4764, 0.2688, 0.281]], "relaxed_in": "r²SCAN", "starting_structure": "a calculated one from the Materials Project"}, "ground_state": {"method": "r²SCAN", "program": "dft", "energy_above_hull_meV_per_atom": 0, "magnetic_order": "ferromagnetic", "kind_of_order_is_decided_in_this_method": false}, "notes_on_the_results": {"notes": ["The isotopes' scattering is by Tamura's formula, with each atom's density of modes from our own sum over 15,873 wavevectors, in place of phono3py's widths.", "The four-phonon rates are our own sum of the golden rule. Beside the quartic constants, their amplitude has the cubic ones in second order, which cancel much of the quartic term where stiff bonds swing.", "Resonances, which the three-phonon rates already count, are subtracted from the four-phonon ones, and a rate that then falls below zero is set to zero.", "The direction of the lowest principal value lies 22° from b.", "The value along c is rough, since in the relaxation-time approximation it changes by 20% between a coarser mesh of phonons and this one.", "The conductivity would be 7% higher without four-phonon scattering, and 1% lower in the relaxation-time approximation.", "Our own correction for the longest sound waves, which phono3py's mesh samples poorly, gives 14% of the conductivity.", "The grains' walls are taken to scatter every phonon. The conductivity in grains includes 0.26 W/(m K) of tunnelling, which was calculated again with the walls' scattering added to the modes' widths. The values by axis within one grain include tunnelling.", "Tunnelling isn't calculated again for the mean values without four-phonon scattering and with one isotope of each element, but is held at 0.26 W/(m K).", "By the fitted force constants, the lowest optical mode at Γ is 65 cm⁻¹, with 49% of its kinetic energy on O (24% on O1 and 20% on O7) and 34% on Gd; and the lowest mode of the waves that double the cell, at q = (0, 1/2, 0), is 24 cm⁻¹, moving the atoms mostly along a, with 32% of its kinetic energy on Gd, 31% on O, 20% on Te and 10% on S. Under 40 cm⁻¹ the fit can be off by tens of cm⁻¹, and can hide a weak instability. A mode can be low because its atoms are heavy, so these shares needn't show which atom is held most loosely.", "A separate calculation of its harmonic spectrum, by frozen waves, found no imaginary mode at its own wavevectors.", "The remaining notes are on the crystal's structure and ground state.", "The magnetic order is undecided, since the lowest states are too close to rank with confidence."]}, "run_times": {"this_property": ["Drawing of randomly displaced supercells: 3 s on 4 vCPUs (AMD EPYC).", "r²SCAN single point, 146 runs (spin-polarised): from 12 s (63 atoms, 4 k-points) to 70 s (105 atoms, 2×2×2 k-mesh) on 16 vCPUs (AMD EPYC), summing to 72 min.", "PBEsol single point, 2 runs (21 atoms, spin-polarised): 11 s (45 k-points) and 22 s (140 k-points) on 16 vCPUs (AMD EPYC).", "PBEsol relaxation (21 atoms, 45 k-points, spin-polarised, 8 steps): 20 s on 16 vCPUs (AMD EPYC).", "PBEsol single point with band energies, 2 runs (21 atoms, 140 k-points, spin-polarised): 25 s (bands at 30 k-points) and 34 s (bands at 151 k-points) on 16 vCPUs (AMD EPYC).", "PBEsol DFPT permittivity and Born charges with their ground state (21 atoms, 60 k-points, further k-points of its own for the field's response, spin-polarised): 64 s on 16 vCPUs (AMD EPYC).", "phono3py and our own script, phonon Boltzmann transport with three-phonon scattering and randomly sampled four-phonon processes, after a fit of force constants to given forces (21 atoms, 315 three-phonon q-points): 20 min on 16 vCPUs (AMD EPYC).", "Together these used 25 vCPU-hours."]}}